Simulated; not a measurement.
{"formula": "Li5Mn6O12", "space_group": "P1", "property": "Bader charges", "method": {"name": "r²SCAN+U (U = 1.7 eV on Mn), with Bader's analysis of the density", "program": "our DFT code", "known_error": "In our tests on over 100 crystals, our DFT code's and VASP's mean charges of an element differed by 0.01 e in the median, and by about 0.3 e at most, in perchlorates, where our DFT code's match a calculation with all the electrons."}, "notes": ["Sites are numbered by element in the order of the structure's list, and are given only where an element's atoms differ by 0.05 e or more.", "A Bader charge is not an oxidation state: in a salt it's usually smaller, and in an alloy it also counts how the atoms share the space.", "Our own script averages the atoms' charges, and gives any maximum of the density on a bond between two like atoms of a non-metal or metalloid to those atoms.", "The remaining notes are on the crystal's structure and ground state.", "In our tests on oxides, the gap in r²SCAN with a U missed measured ones by 0.5 eV on average, and was about as often too wide as too narrow.", "r²SCAN+U can choose the wrong magnetic order, or give one to a crystal that really has none."], "structure": {"cell": {"a": 6.075, "b": 6.444, "c": 6.423, "alpha": 98, "beta": 104.01, "gamma": 111.34}, "sites": [["Li", "1a", 0, 0, 0], ["Li", "1a", 0.0126, 0.3473, 0.3407], ["Li", "1a", 0.5014, 0.3488, 0.3429], ["Li", "1a", 0.5192, 0.9973, 0.9895], ["Li", "1a", 0.9621, 0.656, 0.6681], ["Mn", "1a", 0.2581, 0.5118, 0.9997], ["Mn", "1a", 0.2659, 0.1837, 0.6692], ["Mn", "1a", 0.2706, 0.8467, 0.3364], ["Mn", "1a", 0.7628, 0.8399, 0.3438], ["Mn", "1a", 0.7617, 0.1724, 0.6725], ["Mn", "1a", 0.7578, 0.509, 0.0073], ["O", "1a", 0.0901, 0.3872, 0.6801], ["O", "1a", 0.1514, 0.7582, 0.0163], ["O", "1a", 0.1597, 0.093, 0.3532], ["O", "1a", 0.3671, 0.5959, 0.3121], ["O", "1a", 0.3742, 0.2701, 0.9855], ["O", "1a", 0.4267, 0.9714, 0.6579], ["O", "1a", 0.6564, 0.7569, 0.0299], ["O", "1a", 0.6576, 0.4144, 0.687], ["O", "1a", 0.6579, 0.0906, 0.3586], ["O", "1a", 0.8645, 0.2582, 0.9873], ["O", "1a", 0.8775, 0.5979, 0.3284], ["O", "1a", 0.8905, 0.9415, 0.6606]], "relaxed_in": "r²SCAN+U (U = 1.7 eV on Mn)", "starting_structure": "a calculated one from the Materials Project"}, "values": {"mean_charges_e": {"Li": 0.91, "Mn": 1.81, "O": -1.28}, "charges_of_unlike_sites_e": {"Mn1": 1.77, "Mn2": 1.78, "Mn3": 1.78, "Mn4": 1.77, "Mn5": 1.97, "Mn6": 1.78, "O1": -1.24, "O2": -1.33, "O3": -1.33, "O4": -1.27, "O5": -1.32, "O6": -1.2, "O7": -1.28, "O8": -1.24, "O9": -1.28, "O10": -1.29, "O11": -1.34, "O12": -1.27}, "mean_basin_volumes_Å3": {"Li": 3.0, "Mn": 7.7, "O": 13.2}}, "ground_state": {"method": "r²SCAN+U", "program": "our DFT code", "energy_above_hull_meV_per_atom": 38, "magnetic_order": "antiferromagnetic"}, "run_times": {"this_property": ["Our DFT code, r²SCAN+U single point with Bader charges (46 atoms, 105 k-points, spin-polarised): 2.3 min on 16 vCPUs (AMD EPYC)."]}}